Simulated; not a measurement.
{"formula": "SnVO2", "space_group": "C2/m", "property": "Bader charges", "method": {"name": "r²SCAN+U (U = 1 eV on V), with Bader's analysis of the density", "program": "our DFT code", "known_error": "In our tests on over 100 crystals, our DFT code's and VASP's mean charges of an element differed by 0.01 e in the median, and by about 0.3 e at most, in perchlorates, where our DFT code's match a calculation with all the electrons."}, "notes": ["A Bader charge is not an oxidation state: in a salt it's usually smaller, and in an alloy it also counts how the atoms share the space.", "Our own script averages the atoms' charges, and gives any maximum of the density on a bond between two like atoms of a non-metal or metalloid to those atoms.", "Electrons between the atoms, as in an electride, count as an atom's unless the density has a maximum there.", "The values leave out spin–orbit coupling.", "The remaining notes are on the crystal's structure and ground state.", "r²SCAN+U can choose the wrong magnetic order, or give one to a crystal that really has none.", "With a U, an order of the d orbitals can distort a crystal far more than it really does."], "caution": "The crystal's structure or ground state is in some doubt; see the notes after the results.", "values": {"mean_charges_e": {"Sn": 0.69, "V": 1.93, "O": -1.31}, "mean_basin_volumes_Å3": {"Sn": 21.1, "V": 8.2, "O": 12.6}}, "structure": {"cell": {"a": 5.453, "b": 3.03, "c": 6.817, "beta": 104.52}, "sites": [["Sn", "2a", 0, 0, 0], ["V", "2d", 0, 0.5, 0.5], ["O", "4i", 0.1127, 0, 0.3468]], "relaxed_in": "r²SCAN+U (U = 1 eV on V)", "starting_structure": "a calculated one from the Alexandria database"}, "ground_state": {"method": "r²SCAN+U", "program": "our DFT code", "energy_above_hull_meV_per_atom": 110, "magnetic_order": "antiferromagnetic", "kind_of_order_is_decided_in_this_method": false}, "notes_on_the_results": {"notes": ["The remaining notes are on the crystal's structure and ground state.", "The crystal's relaxation began in space group R-3m with 4 atoms in the primitive cell, and didn't keep that symmetry.", "The magnetic order is undecided, since the lowest states are too close to rank with confidence.", "The crystal comes out as a metal with its U, which suits insulators: a U favours moments, and an order of charges or orbitals that would open a gap can be missed."]}, "run_times": {"this_property": ["Our DFT code, r²SCAN+U single point with Bader charges (8 atoms, 800 k-points, spin-polarised): 27 s on 16 vCPUs (Intel Xeon)."]}}